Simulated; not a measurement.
{"formula": "Ti5Bi2", "space_group": "C2/m", "property": "electric field gradients and quadrupole couplings", "method": {"name": "r²SCAN", "program": "dft", "known_error": "In our tests on 74 crystals, none a known magnet or with a U, 83 quadrupole couplings lay typically 10% from the measured ones, but small ones can be far off, and in four salts with nearly degenerate d orbitals Fe's Mössbauer splittings were mostly 1.6 to 3 times too large."}, "notes": ["The gradients are for atoms at rest. Vzz is the tensor's principal value of largest size. A coupling is the size of eQVzz/h, for the isotope's tabulated quadrupole moment Q (Stone, IAEA, INDC(NDS)-0833, 2021, and for Bi arXiv:2503.19488). A site's number counts its element's sites in the structure's order. The gradients are calculated with harder PAW data than usual, which can change the gradients at elements other than Bi by about a tenth.", "Spin–orbit coupling is left out, which can move the gradients at and beside Bi. In our tests it moved some heavy elements' by next to nothing, and Bi's in Bi₂Se₃ by over half.", "The gradients are those of the magnetic state, whose order, uneven filling of the orbitals or slight distortion can give a site a gradient or an asymmetry that the structure's symmetry forbids. Where it makes a site's atoms differ, the largest is given. An NQR line leaves out the hyperfine field of that order, which would split it.", "The remaining notes are on the crystal's structure and ground state.", "r²SCAN can give a metal moments that are too large, or that the real one lacks, and can choose the wrong order."], "caution": "Some of these results are doubtful; see the notes after them.", "structure": {"cell": {"a": 9.838, "b": 3.748, "c": 7.275, "beta": 96.22}, "sites": [["Ti", "2a", 0, 0, 0], ["Ti", "4i", 0.14, 0, 0.4242], ["Ti", "4i", 0.3004, 0, 0.867], ["Bi", "4i", 0.4151, 0, 0.2749]], "relaxed_in": "r²SCAN", "starting_structure": "a calculated one from the Alexandria database"}, "values": {"sites": {"Ti1": {"Vzz_1e21_V_per_m2": -6.79, "asymmetry": 0.1, "isotope": "49Ti", "quadrupole_coupling_size_MHz": 40.5, "highest_NQR_line_MHz": 8.68}, "Ti2": {"Vzz_1e21_V_per_m2": 2.14, "asymmetry": 0.52, "isotope": "49Ti", "quadrupole_coupling_size_MHz": 12.8, "highest_NQR_line_MHz": 2.67}, "Ti3": {"Vzz_1e21_V_per_m2": 3.95, "asymmetry": 0.12, "isotope": "49Ti", "quadrupole_coupling_size_MHz": 23.6, "highest_NQR_line_MHz": 5.05}, "Bi": {"Vzz_1e21_V_per_m2": -9.24, "asymmetry": 0.47, "Vzz_axis": "along b", "isotope": "209Bi", "quadrupole_coupling_size_MHz": 94.2, "highest_NQR_line_MHz": 15.4}}}, "ground_state": {"method": "r²SCAN", "program": "dft", "energy_above_hull_meV_per_atom": 48, "magnetic_order": "antiferromagnetic"}, "notes_on_the_results": {"notes": ["By Löwdin's projections, Bi's p orbital along the axis of Vzz holds 1.27 electrons, and the two across it 1.27 each on average. These counts move charge from anions to cations, so they compare only between sites with like neighbours, and to about 0.03 electron. In our tests an imbalance of under 0.2 electron followed the gradient poorly.", "At Ti1, Ti2 and Ti3, a coarser mesh of k-points may change the gradient by up to a quarter, or by 0.04 × 10²¹ V/m² where it is small."]}, "run_times": {"this_property": ["r²SCAN single point with electric field gradients (14 atoms, 756 k-points, spin-polarised, 800 eV cutoff): 5.9 min on 32 vCPUs (AMD EPYC).", "r²SCAN single point with electric field gradients (14 atoms, 384 k-points, spin-polarised, 800 eV cutoff): 5.3 min on 16 vCPUs (AMD EPYC).", "r²SCAN single point (14 atoms, 384 k-points, spin-polarised): 1.9 min on 16 vCPUs (AMD EPYC).", "Together these used 5.1 vCPU-hours."]}}